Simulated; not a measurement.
{"material": "amorphous Ge₄₀In₁₄Se₄₆", "nominal_atomic_percent": {"Ge": 40.0, "In": 14.0, "Se": 46.0}, "how_its_cells_were_made": "A learned potential (a NEP) cooled 6 melts of about 100 atoms (starting temperature 1200 K) at 0.7 K/ps, under 0.3 GPa, and another, PET-MAD, annealed them. VASP, in r²SCAN+rVV10 without spin, then relaxed each glass's atoms and volume at 0 K. The melts were cooled under a load, which was chosen to bring six trial glasses near their measured densities. So fast a quench leaves more disorder than a real glass has, and the composition may really crystallise or unmix.", "cell": "Number 3 of 6. One cell's values scatter about the glass's.", "atoms_in_the_cell": {"Ge": 40, "In": 14, "Se": 46}, "structure": {"method": "A learned potential's quench, last relaxed in r²SCAN+rVV10 by our DFT code.", "cubic_cell_side_angstrom": 13.77, "positions_angstrom": {"Ge": [[4.1, 5.71, 0.13], [1.61, 12.64, 0.96], [8.89, 2.89, 11.82], [2.17, 0.06, 4.28], [10.39, 10.46, 6.28], [11.98, 12.41, 7.82], [12.52, 0.69, 11.6], [11.27, 7.2, 2.75], [3.38, 1.43, 5.92], [4.36, 3.23, 0.73], [2.14, 7.34, 2.57], [13.57, 3.0, 11.84], [12.6, 7.5, 12.13], [6.15, 0.62, 8.75], [11.84, 4.02, 13.28], [12.61, 6.36, 9.79], [13.74, 1.37, 6.96], [5.45, 2.66, 5.36], [10.7, 6.39, 8.09], [6.78, 10.8, 8.88], [10.3, 10.67, 10.78], [11.38, 0.44, 9.47], [0.65, 10.51, 10.35], [7.44, 7.38, 6.25], [7.19, 12.15, 1.49], [2.09, 2.86, 12.76], [7.09, 8.09, 1.56], [9.19, 9.97, 4.06], [5.59, 7.27, 7.88], [11.71, 2.43, 7.98], [2.34, 7.59, 6.39], [4.64, 9.64, 8.16], [8.15, 5.36, 5.07], [8.64, 9.29, 9.51], [10.17, 2.33, 0.16], [12.27, 6.25, 0.58], [2.51, 12.87, 10.78], [7.05, 8.6, 4.11], [9.42, 8.38, 7.37], [13.56, 0.76, 4.52]], "In": [[8.9, 12.74, 12.04], [2.43, 7.3, 10.55], [0.9, 3.32, 2.21], [6.01, 9.83, 12.36], [12.63, 7.04, 4.96], [13.57, 10.7, 3.82], [1.88, 10.69, 7.56], [4.85, 11.17, 2.27], [8.89, 3.34, 6.55], [9.31, 6.89, 13.47], [6.36, 5.75, 9.98], [6.85, 3.3, 1.79], [6.54, 12.65, 5.39], [4.64, 0.86, 13.24]], "Se": [[7.62, 7.88, 11.26], [9.09, 1.03, 10.21], [3.86, 5.85, 7.03], [3.19, 1.5, 10.95], [11.66, 5.12, 6.35], [12.15, 10.29, 9.27], [0.45, 9.04, 1.97], [8.7, 12.29, 3.43], [6.36, 2.89, 7.58], [6.75, 1.15, 4.13], [2.13, 11.51, 4.87], [8.94, 4.92, 8.75], [5.36, 10.32, 4.75], [6.58, 5.9, 0.4], [4.71, 8.99, 0.79], [0.8, 1.26, 0.49], [3.86, 5.33, 11.34], [6.66, 3.46, 11.43], [1.26, 6.1, 4.69], [0.93, 5.68, 0.94], [9.04, 6.19, 2.94], [0.23, 12.55, 11.97], [3.61, 13.52, 2.36], [12.2, 12.86, 3.55], [1.89, 2.82, 7.08], [10.37, 4.77, 11.49], [7.26, 0.36, 0.12], [3.93, 9.47, 10.53], [9.36, 2.56, 2.31], [10.75, 9.49, 2.3], [0.69, 7.6, 8.61], [10.2, 1.24, 6.29], [8.28, 10.63, 0.02], [4.39, 13.4, 7.19], [12.71, 9.44, 5.99], [0.64, 13.25, 8.32], [0.06, 4.3, 9.82], [5.95, 4.73, 4.15], [6.35, 12.05, 10.91], [7.91, 12.61, 7.67], [11.03, 9.26, 12.61], [0.91, 8.68, 12.27], [3.52, 12.21, 13.11], [12.68, 2.81, 3.69], [11.05, 0.1, 13.52], [3.33, 3.15, 2.92]]}}, "density": {"method": "The volume that VASP's r²SCAN+rVV10 gave after the learned potential's quench.", "known_error": "It was about 4% under the measured density in 32 chalcogenide glasses and films.", "g_per_cm3": 5.18}, "thermal_conductivity": {"method": "Calculated by the harmonic theory of Allen and Feldman, in r²SCAN+rVV10 without spin, by our plane-wave PAW DFT code. That relaxed the cell's atoms again at its volume, to 0.003 eV/Å, and found its force constants by perturbation theory, at 300 eV and Γ. They were interpolated to 4×4×4 wavevectors. The long-ranged forces of the Born charges are left out in this cell, and the levels there are smeared by 0.05 eV. A mode's diffusivity sums its couplings to the others by the heat flux, and we gave that sum's delta function a Gaussian's standard deviation of 0.41 meV, which is four spacings of the lower half of the modes. The modes have Bose–Einstein statistics, and the structure is frozen at every temperature. Anharmonicity, the long free paths of sound waves, any electrons' heat and a film's interfaces are left out.", "known_error": "It usually reads low, and it failed its check on changes. For about 35 chalcogenide glasses and films at room temperature, it gave a median of about 0.75 of the measured value, and 0.6 to 1.15 for eight in ten. Most bulk selenides read about 0.7, as did Ge₂Sb₂Te₅, the best-measured film, while one laboratory's films and two Te-rich glasses mostly read high. It followed the changes among bulk Ge–Ga–Se glasses, but among like tellurides it did worse than assuming none. Other temperatures are unchecked, and many such glasses soften or crystallise below 600 K.", "at_300_k_w_per_m_k": 0.207, "along_x_y_and_z_at_300_k_w_per_m_k": [0.215, 0.194, 0.213], "by_temperature_w_per_m_k": {"100 K": 0.183, "150 K": 0.197, "200 K": 0.203, "250 K": 0.206, "300 K": 0.207, "400 K": 0.209, "500 K": 0.21, "600 K": 0.21}, "notes_on_the_results": {"cautions": ["Its response to a field was very uneven, or off by over 10% by the program's estimate, so it was run again without the field."]}}, "run_times": ["r²SCAN+rVV10 relaxation, perturbation theory with a field and Allen–Feldman sums in our DFT code (100 atoms): 876 s on 16 vCPUs (AMD EPYC).", "r²SCAN+rVV10 relaxation, perturbation theory and Allen–Feldman sums in our DFT code (100 atoms): 749 s on 16 vCPUs (AMD EPYC)."]}